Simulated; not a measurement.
{"formula": "Ti2NbZn", "space_group": "P4/mmm", "property": "orbital make-up of the electronic states", "method": {"name": "r²SCAN, with Löwdin's projections of the states", "program": "our DFT code", "known_error": "In our tests on 61 crystals, our DFT code and VASP agreed within 0.05 eV on a centre and 1 point on a share nine times in ten, but another choice of orbitals often changes a share by 10 to 60% of itself, and typically moves a centre by 0.1 eV, or by 0.3 for an early metal's d and 0.7 for a metal's p."}, "notes": ["Our DFT code projects the states on free atoms' orbitals, made orthogonal by Löwdin's method, and our own script averages over energy, so counts and shares are approximate.", "A shell's centre is the mean energy of the middle 80% of its filled states, over all its element's atoms, and its marks are the means around their 10% and 90% points. Its count includes its share of the bonds, so a formally empty shell has one too.", "In our tests against measurement (in arXiv:1505.05245 and arXiv:2007.11150), r²SCAN put the d states of Zn and Cd 1.6 to 3.2 eV too high.", "Energies are from the Fermi level, and states are counted down to −17 eV. A shell may have gaps between its marks, so its centre is a mean and needn't be a level. Weight in a distant band can pull a mark far out, and the centre too.", "Densities of states are of both spins, and are converged to about 5%, except beside narrow peaks and in dips. Those at the Fermi level are averaged over about 0.1 eV, so beside a steep edge they take in its tail.", "The rest of the states lies in shells that aren't named, such as most elements' outer s, or in no orbital, as between the atoms. Most metals' empty p shells aren't projected on, so their neighbours' counts and shares take in part of that weight.", "The remaining notes are on the crystal's structure and ground state.", "r²SCAN can give a metal moments that are too large, or that the real one lacks, and can choose the wrong order."], "values": {"filled_shells": {"Ti 3d": {"electrons_per_atom": 3.0, "centre_eV": -1.19, "lower_mark_eV": -3.1, "upper_mark_eV": -0.2}, "Nb 4d": {"electrons_per_atom": 4.6, "centre_eV": -1.43, "lower_mark_eV": -2.9, "upper_mark_eV": -0.4}, "Zn 3d": {"electrons_per_atom": 9.9, "centre_eV": -7.14, "lower_mark_eV": -7.3, "upper_mark_eV": -7.0}}, "states_at_the_fermi_level_per_eV_per_atom": 0.76, "mean_states_per_eV_per_atom_in_ranges_from_the_fermi_level": {"−1.5 to 0 eV": 1.22, "−0.3 to 0 eV": 1.06, "0 to 0.3 eV": 0.71, "0 to 1.5 eV": 0.69}, "shares_at_the_fermi_level_percent": {"Ti 3d": 60, "Nb 4d": 19, "the rest": 20}, "states_at_the_fermi_level_per_eV_per_atom_of_its_element": {"Ti 3d": 0.92, "Nb 4d": 0.59, "Zn 3d": 0.014}}, "structure": {"cell": {"a": 3.305, "c": 6.146}, "sites": [["Ti", "2g", 0, 0, 0.2509], ["Nb", "1c", 0.5, 0.5, 0], ["Zn", "1d", 0.5, 0.5, 0.5]], "relaxed_in": "r²SCAN", "starting_structure": "a calculated one from the Alexandria database"}, "ground_state": {"method": "r²SCAN", "program": "our DFT code", "energy_above_hull_meV_per_atom": 25, "magnetic_order": "antiferromagnetic"}, "notes_on_the_results": {"notes": ["Within 1.5 eV of the Fermi level the density of states, per eV and atom and averaged over about 0.1 eV, is highest (1.61) at −0.55 eV. It stays above half of that from −1.28 to −0.03 eV. Within 1.5 eV of the Fermi level it is lowest (0.48) at +1.20 eV."]}, "run_times": {"this_property": ["Our DFT code, r²SCAN single point with density of states (8 atoms, 8×8×8 k-mesh, 15×15×15 k-mesh for the density of states, spin-polarised): 19 s on 16 vCPUs (AMD EPYC)."]}}